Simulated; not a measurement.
{"formula": "Ba2LaTaO6", "space_group": "C2/m", "property": "lattice thermal conductivity", "of": {"temperature_K": 600}, "method": {"name": "the phonons' Boltzmann equation by relaxation times, with three-phonon and isotope scattering, and wave-like tunnelling between branches, on forces from r²SCAN", "program": "The DFT code and phono3py 4.13, with our own scripts for the force constants", "known_error": "In our tests near 300 K, some in PBEsol, crystals that were too anharmonic for this method or had imaginary modes came out at 0.3 to 4 times the measured value."}, "notes": ["The crystal is taken as perfectly ordered, and any mixing of its elements on one kind of site, as in a solid solution, would usually lower the conductivity, and greatly if their masses differ widely.", "An element's sites are numbered in the order in which the structure lists them.", "Wavevectors q are in the reciprocal axes of the conventional cell.", "The values leave out spin–orbit coupling.", "The remaining notes are on the crystal's structure and ground state.", "In a wide-gap oxide of Ti, V, Nb, Ta, Mo or W, the gap in r²SCAN is typically 0 to 15% below the measured edge of absorption, by our tests."], "caution": "Some of these results are doubtful; see the notes after them.", "structure": {"cell": {"a": 10.533, "b": 6.094, "c": 6.169, "beta": 125.14}, "sites": [["Ba", "4i", 0.2479, 0, 0.7412], ["La", "2a", 0, 0, 0], ["Ta", "2d", 0, 0.5, 0.5], ["O", "4i", 0.2738, 0, 0.2023], ["O", "8j", 0.0394, 0.269, 0.3145]], "relaxed_in": "r²SCAN", "starting_structure": "a calculated one from the Materials Project"}, "values": {"conductivity_W_per_m_K": null}, "ground_state": {"method": "r²SCAN", "program": "dft", "energy_above_hull_meV_per_atom": 0, "magnetic_order": "none"}, "notes_on_the_results": {"notes": ["The conductivity isn't settled, since the fitted force constants give imaginary phonons, among them one of 19i cm⁻¹ at q = (2/3, 0, 0) (in the Brillouin zone of C2/m), moving the atoms mostly along b, with 52% of its kinetic energy on Ba and 42% on O (38% on O2), so the crystal may be unstable at 0 K in this method, though the error from the fit or the k-points can be as large in a soft mode.", "With the imaginary modes simply left out, phono3py gives 0.92 W/(m K) at 600 K, as a mean over directions, with principal values from 0.86 to 1.0. That is by relaxation times and tunnelling, and without four-phonon scattering. It may be far off, and counts as no value. In our test in DFT, five real crystals with modes of up to 110i cm⁻¹ came out at 0.3 to 1.9 times their measured conductivities.", "Its harmonic spectrum, by frozen waves, leaves it unsettled whether any mode is imaginary. The lowest came out at 10i cm⁻¹ at q = (2/3, 0, 0)."]}, "run_times": {"this_property": ["Drawing of randomly displaced supercells: 2 s on 4 vCPUs (AMD EPYC).", "r²SCAN single point, 120 runs: from 8 s (30 atoms, 4 k-points) to 29 s (40 atoms, 2×2×2 k-mesh) on 4 vCPUs (AMD EPYC), summing to 33 min.", "r²SCAN single point, 26 runs (50 atoms): from 8 s to 14 s (both of those: 2×2×2 k-mesh) on 16 vCPUs (AMD EPYC), summing to 4.7 min.", "r²SCAN DFPT permittivity and Born charges with their ground state (10 atoms, 60 k-points, further k-points of its own for the field's response): 12 s on 16 vCPUs (AMD EPYC).", "phono3py, harmonic phonons, after a fit of force constants to given forces (10 atoms, 990 q-points): 49 s on 16 vCPUs (Intel Xeon).", "phono3py, phonon Boltzmann transport by relaxation times with three-phonon scattering, after a fit of force constants to given forces (10 atoms, 990 q-points): 2.9 min on 16 vCPUs (Intel Xeon).", "Together these used 4.5 vCPU-hours."]}}